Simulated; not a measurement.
{"step": "Ti(N(CH3)2)2(C2H5)Cl* + H* → Ti(N(CH3)2)2Cl* + C2H6*", "face": "Al₃Ti(110)", "about": "Part of a network of reactions for the thermal atomic layer deposition of Al3Ti on itself. The slab was cut from the crystal at rev-vdW-DF2's lattice (a = 3.833, c = 8.610 Å), and is 8.1 Å thick, with its lowest 57% of atoms held and Al outermost. In rev-vdW-DF2 it had the lowest surface energy of 23 endings of 9 low-index faces that aren't polar, each in its smallest cell, at chemical potentials midway between those of the film's equilibria with its two neighbouring solids. In rev-vdW-DF2's tests of this slab with Cl, CO and an adatom, a finer k-mesh than the energies' moved an energy of adsorption by up to 0.03 eV (1.9%), a wider cell (where the site was the same) by 0.007 eV (0.5%), and more held layers by 0.07 eV (4.5%), where the percentages are of those energies' mean size.", "method": "Plane-wave PAW DFT in our DFT code. rev-vdW-DF2 made the structures and vibrations, from starts that learned potentials proposed, and r²SCAN+rVV10, optB88-vdW and RPBE are single points on those structures. optB88-vdW is close kin to rev-vdW-DF2, so their agreement shows little, and RPBE has no dispersion, so it binds large fragments too weakly. A star marks what is adsorbed. Each fragment is alone in its cell on a clean face, where a film that grows is crowded and rough. Energies are electronic, with no zero-point energy unless they say so. The slab is Al88Ti24, with its lowest 64 atoms held, in a cell of 1.87 nm² by 27.5 Å, with a dipole correction. Its k-mesh is 2×2 shifted for structures and 2×2 shifted for energies, which are extrapolated from a Gaussian smearing of 0.2 eV. Each energy had a search for lower electronic states. rev-vdW-DF2's also tested for a magnet, and the other methods have spin only where it found one. Wavenumbers are with the slab held still, so by the reduced mass the stretch of a bond to one of its atoms is too low, by up to about half where that atom is much the lighter. Reactants and products are each at their lowest found, and apart, from runs that aren't among those timed here. Atoms count as bonded within 1.22 times the sum of their covalent radii plus 0.1 Å, and hollows of different stacking aren't told apart.", "search": "The learned potential PET-MAD began 18 scans and 40 guesses with the bonds half made, and refined the lowest, which it also tried at 24 other places. Another learned potential climbed from 32 copies of the lowest tops. DFT tried 3 of the lowest paths, and a lower one may exist. Moves between sites and conformers are taken to be faster than the step. One calculator jumped between all these structures, which is the likely cause of any warning on its trajectory's energy.", "known_errors": ["Against 15 barriers of small molecules on Ru, Rh, Ir and NiAl, derived from measurements (three are those of functionals that match molecular beams, one of them RPBE), the mean absolute error was 0.41 eV (46% of the mean size) in rev-vdW-DF2, 0.50 (55%) in r²SCAN+rVV10, 0.35 (39%) in optB88-vdW and 0.16 (18%) in RPBE. On average rev-vdW-DF2 put the 7 from the gas 0.56 eV (77%) too low, the 5 splittings on the surface 0.29 eV (31%) too low and the 3 recombinations 0.28 eV (22%) too high. In rev-vdW-DF2, 29 differences between them of over 0.2 eV (0.87 on average) were 58% off, and 86% had the right sign. So rev-vdW-DF2 missed our pass mark (0.2 eV and 25%, with differences under 50% off and 85% right in sign). RPBE met it. Trends between faces are barely tested. No measured case had a halogen, a precursor or a large ligand, or was on Mo or a silicide.", "In all 26 whole reactions that were checked against tabulated enthalpies (of metal halides, carbonyls and RuO₄), all four methods put the way from the gaseous precursor to the film too far uphill, by a mean 1.6 to 1.9 eV a molecule (47% to 57% of the mean size). Their spread doesn't show this error, and how it's shared among the steps is unknown.", "A random 162 steps were searched again on PET-MAD alone, about three times as hard and from another seed. In rev-vdW-DF2 its top was over 0.1 eV lower (about 14% of a typical barrier) in 24, and that much higher in 11. Only 10 of the lower ones were converged saddles that lead to the products, and those were at most 0.5 eV lower.", "As a test of the program alone, VASP made r²SCAN+rVV10 single points on the same structures for 1099 steps of smaller fragments without spin. Its barriers differed from our DFT code's by a mean 0.004 eV (0.6% of their mean size), and by at most 0.03."], "outcome": "The top is a saddle that was converged on DFT's forces, with a negative curvature along its mode. DFT relaxations from its two sides gave the structures before and after it. Those could stop at 0.05 eV/Å, so either may be a shelf and no true minimum.", "top_above_the_reactants_eV": {"rev-vdW-DF2": 0.58, "r²SCAN+rVV10": 0.63, "optB88-vdW": 0.57, "RPBE": 0.34, "range": "0.29 eV, 55% of their mean size (0.06 eV without RPBE)"}, "reaction_energy_eV": {"rev-vdW-DF2": -0.73, "r²SCAN+rVV10": -0.68, "optB88-vdW": -0.77, "RPBE": -1.51, "range": "0.83 eV, 90% of their mean size (0.09 eV without RPBE)", "signs": "agree"}, "rates": {"about": "By transition-state theory, at kT/h over the highest in free energy of the top and the two sides, with no tunnelling, diffusion or count of equivalent paths. Where two fragments meet, a constant is per site, and is to be multiplied by both coverages. The adsorbate's atoms vibrate harmonically on a rigid slab, with imaginary modes and those under 50 cm⁻¹ raised to that, which understates the entropy of what is loosely bound.", "°C": [200, 300, 400], "forward": {"rev-vdW-DF2_zero_point_change_to_the_top_eV": -0.03, "rev-vdW-DF2_prefactor_over_the_top_at_300_°C_per_s": "2.7e+13", "log10_rate_constant_per_s": {"rev-vdW-DF2": [7.5, 8.6, 9.4], "r²SCAN+rVV10": [7.0, 8.2, 9.0], "optB88-vdW": [7.6, 8.7, 9.5], "RPBE": [10.1, 10.7, 11.2], "range": [3.1, 2.5, 2.2], "range_without_RPBE": [0.6, 0.5, 0.5]}}, "backward": {"rev-vdW-DF2_zero_point_change_to_the_top_eV": -0.09, "rev-vdW-DF2_prefactor_over_the_top_at_300_°C_per_s": "2.7e+09", "log10_rate_constant_per_s": {"rev-vdW-DF2": [-3.5, -1.3, 0.3], "r²SCAN+rVV10": [-3.4, -1.2, 0.3], "optB88-vdW": [-3.7, -1.5, 0.1], "RPBE": [-9.2, -6.0, -3.7], "range": [5.8, 4.8, 4.0], "range_without_RPBE": [0.3, 0.3, 0.2]}}}, "in_rev-vdW-DF2": {"apart": {"Ti(N(CH3)2)2(C2H5)Cl*": "Ti to 4 Al and 1 Ti; C to 1 Al; N to 1 Al (×2); Cl to 1 Al", "H*": "H to 2 Al and 1 Ti", "Ti(N(CH3)2)2Cl*": "Ti to 4 Al and 1 Ti; N to 1 Al (×2)", "C2H6*": "no bond to the slab"}, "along_the_path": {"before": {"eV_against_the_top_on_the_structures_mesh": -0.41, "parting_Ti1–C2_Å": 2.17, "forming_C2–H28_Å": 2.4, "bonded": "Ti to 4 Al and 1 Ti; N to 1 Al (×2); Cl to 1 Al; H to 1 Al"}, "top": {"eV_against_the_top_on_the_structures_mesh": 0.0, "parting_Ti1–C2_Å": 2.3, "forming_C2–H28_Å": 1.55, "bonded": "Ti to 4 Al and 1 Ti; N to 1 Al (×2); Cl to 1 Al; H to 1 Al"}, "after": {"eV_against_the_top_on_the_structures_mesh": -1.11, "parting_Ti1–C2_Å": 4.37, "forming_C2–H28_Å": 1.1, "bonded": "Ti to 4 Al and 1 Ti; N to 1 Al (×2); Cl to 1 Al"}}, "at_the_top": {"bonds_to_the_slab_Å": {"Ti1–Al(s)": [2.76, 2.91, 3.0, 3.2], "Ti1–Ti(s)": [3.0], "N13–Al(s)": [1.97], "N22–Al(s)": [1.96], "Cl27–Al(s)": [2.44], "H28–Al(s)": [2.02]}, "own_bonds_Å": {"Ti1–C2": 2.3, "C2–C5": 1.52, "Ti1–N13": 2.27, "C9–N13": 1.47, "N13–C14": 1.48, "Ti1–N22": 2.28, "C18–N22": 1.48, "N22–C23": 1.48, "Ti1–Cl27": 2.46, "Ti1–H28": 1.79}, "bader_charge_e": -1.52, "bader_charges_e": {"Ti1": 1.41, "C2": -0.23, "C5": 0.03, "C9": 0.29, "N13": -1.34, "C14": 0.3, "C18": 0.29, "N22": -1.34, "C23": 0.29, "Cl27": -0.77}, "work_function_eV": {"clean": 4.31, "with_it": 3.89}, "d_band_centre_of_the_bonded_atoms_when_clean_eV": 1.23, "largest_move_of_a_slab_atom_Å": 0.18, "wavenumbers_cm-1": "968i 57 69 73 86 108 127 136 144 161 171 179 194 206 210 230 244 253 259 281 288 297 319 325 341 367 396 439 445 489 492 574 808 886 890 894 923 994 1008 1015 1062 1068 1084 1087 1108 1118 1123 1191 1195 1200 1360 1375 1380 1397 1405 1407 1411 1418 1431 1434 1436 1439 1440 1444 1453 1462 1657 2787 2869 2882 2885 2917 2918 2921 2927 2931 2962 2981 2986 2990 2991 3021 3028 3033", "structure_Å": "Ti1 0.00 0.00 1.70; C2 -1.37 -0.03 3.55; H3 -0.90 -0.92 3.97; H4 -0.84 0.85 3.94; C5 -2.85 0.03 3.90; H6 -3.00 0.09 4.99; H7 -3.35 0.90 3.45; H8 -3.39 -0.87 3.54; C9 -1.30 2.77 2.47; H10 -1.46 2.64 3.55; H11 -2.13 2.27 1.93; H12 -1.38 3.86 2.29; N13 0.01 2.25 2.05; C14 1.01 2.91 2.90; H15 0.84 4.01 2.90; H16 2.03 2.73 2.55; H17 0.94 2.56 3.95; C18 1.28 -2.80 2.76; H19 2.21 -2.47 2.28; H20 1.31 -2.48 3.82; H21 1.25 -3.91 2.75; N22 0.09 -2.24 2.08; C23 -1.07 -2.95 2.66; H24 -1.01 -4.03 2.43; H25 -1.10 -2.84 3.76; H26 -2.02 -2.57 2.24; Cl27 2.35 0.12 2.41; H28 -1.73 -0.30 2.06; Ti(s) 0.25 0.05 -1.29; Al(s) 2.63 0.81 0.08; Al(s) -2.16 -0.70 0.13; Al(s) 0.04 -2.45 0.13; Al(s) 0.43 2.53 0.14"}}, "notes": ["Whatever has over nine atoms other than H is in a wider cell than the rest. Each energy is taken against its own cell's clean slab."], "run_times": ["a search for a fragment's poses with the learned potential PET-MAD (139 atoms): 997 s on 16 vCPUs (AMD EPYC).", "a search for a step's saddles with the learned potential PET-MAD (140 atoms): 2,211 s on 16 vCPUs (Intel Xeon).", "rev-vdW-DF2 search for a saddle and its ends in our DFT code, with the learned potential PET-MAD choosing the steps, 2 runs (140 atoms): 1,110 to 1,137 s each on 16 vCPUs (Intel Xeon).", "rev-vdW-DF2 relaxation of a slab in our DFT code (112 atoms): 39 s on 16 vCPUs (AMD EPYC).", "rev-vdW-DF2 single point on a slab in our DFT code, with a search for lower electronic states, 3 runs (112 to 140 atoms): 21 to 202 s each on 16 vCPUs (AMD EPYC).", "r²SCAN+rVV10 single point on a slab in our DFT code, with a search for lower electronic states, 2 runs (112 to 140 atoms): 121 to 274 s each on 16 vCPUs (AMD EPYC, Intel Xeon).", "optB88-vdW single point on a slab in our DFT code, with a search for lower electronic states, 2 runs (112 to 140 atoms): 41 to 72 s each on 16 vCPUs (AMD EPYC, Intel Xeon).", "RPBE single point on a slab in our DFT code, with a search for lower electronic states, 2 runs (112 to 140 atoms): 27 to 36 s each on 16 vCPUs (AMD EPYC).", "searches for saddles and their ends with a learned potential, and not DFT (140 atoms): 22 s on one shared H100.", "rev-vdW-DF2 force constants of an adsorbate by finite differences in our DFT code, 5 runs (140 atoms): 850 to 1,392 s each on 16 vCPUs (AMD EPYC, Intel Xeon)."]}